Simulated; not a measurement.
{"material": "amorphous Fe₅₂B₃₂Co₁₆", "nominal_atomic_percent": {"B": 32.0, "Co": 16.0, "Fe": 52.0}, "how_its_cells_were_made": "The learned potential PET-OMat-S 1.0 cooled 4 melts of about 100 atoms (starting temperature 2500 to 2800 K) at 69 to 77 K/ps, with its pressure corrected to DFT's, to 45% of their starting temperature, and then to 300 K in a few ps. VASP, in r²SCAN at one k-point, with collinear spin from a ferromagnetic start, then relaxed each glass's atoms and volume at 0 K. So fast a quench leaves more disorder than a real glass has, and the composition may really crystallise or unmix.", "cell": "Number 4 of 4. One cell's values scatter about the glass's.", "atoms_in_the_cell": {"B": 32, "Co": 16, "Fe": 52}, "structure": {"method": "A learned potential's quench, relaxed in r²SCAN by VASP.", "cubic_cell_side_angstrom": 9.845, "positions_angstrom": {"B": [[8.98, 9.21, 8.29], [3.88, 6.4, 5.63], [2.12, 7.95, 0.77], [2.15, 4.12, 4.64], [8.25, 2.65, 0.18], [5.29, 1.67, 4.79], [0.41, 3.47, 1.39], [5.59, 3.64, 8.72], [6.69, 6.8, 6.76], [7.72, 0.18, 2.35], [0.56, 7.27, 6.29], [7.74, 9.84, 4.14], [3.63, 5.86, 1.82], [7.98, 4.63, 5.39], [4.1, 6.39, 8.65], [0.35, 2.88, 2.95], [6.59, 6.35, 0.87], [8.64, 5.83, 8.61], [6.43, 8.68, 9.69], [6.52, 4.74, 1.72], [1.24, 0.2, 4.96], [3.14, 4.85, 5.91], [6.87, 7.18, 3.67], [1.31, 4.87, 8.52], [7.56, 1.61, 1.41], [1.56, 1.09, 0.39], [4.63, 8.77, 2.43], [8.43, 0.84, 7.32], [3.4, 9.4, 7.3], [3.2, 3.38, 3.36], [7.99, 3.23, 4.32], [0.18, 6.29, 3.42]], "Co": [[6.69, 8.18, 1.85], [6.36, 3.35, 5.59], [5.78, 9.76, 3.69], [5.05, 5.19, 0.11], [2.48, 0.98, 8.45], [2.87, 8.18, 8.77], [4.73, 7.72, 4.33], [7.47, 4.66, 9.77], [0.59, 1.37, 6.51], [5.47, 6.21, 2.52], [7.99, 0.05, 0.18], [2.88, 1.02, 6.04], [8.58, 7.41, 7.32], [3.38, 4.04, 8.41], [0.52, 7.19, 1.67], [6.97, 9.25, 7.71]], "Fe": [[1.72, 2.18, 4.36], [7.31, 4.86, 7.32], [9.78, 5.27, 6.78], [6.09, 5.81, 5.05], [0.83, 8.19, 4.31], [8.11, 5.98, 2.38], [2.45, 6.21, 7.31], [2.47, 5.88, 0.17], [4.87, 9.73, 8.74], [6.1, 2.91, 0.93], [3.19, 9.79, 3.85], [1.17, 9.55, 2.29], [1.12, 9.02, 7.31], [5.52, 3.82, 3.37], [8.73, 2.83, 6.36], [6.38, 6.85, 8.72], [6.88, 1.87, 3.34], [3.92, 3.1, 5.27], [1.57, 4.79, 2.54], [5.73, 0.41, 1.17], [9.33, 1.34, 4.01], [0.62, 6.97, 8.72], [4.96, 5.09, 7.06], [9.33, 3.73, 8.52], [4.94, 9.72, 5.92], [8.41, 7.51, 0.15], [9.83, 5.22, 0.51], [4.55, 7.64, 0.6], [4.39, 1.76, 2.69], [1.64, 3.52, 6.73], [7.06, 2.21, 8.31], [4.75, 7.65, 7.07], [4.82, 2.02, 7.26], [2.72, 8.2, 5.71], [1.62, 3.19, 9.7], [1.61, 6.03, 4.95], [3.23, 9.76, 1.02], [9.07, 9.3, 5.73], [9.64, 1.5, 1.37], [9.78, 4.28, 4.43], [3.68, 3.88, 1.42], [2.1, 2.12, 2.03], [6.88, 8.31, 5.41], [2.83, 7.51, 2.7], [8.3, 3.54, 2.21], [0.66, 9.19, 9.8], [8.7, 8.31, 3.12], [4.16, 2.07, 9.78], [3.7, 5.35, 3.85], [9.79, 1.42, 8.77], [8.62, 6.59, 4.97], [7.07, 1.08, 5.78]]}}, "density": {"method": "The volume that VASP's r²SCAN gave after the learned potential's quench.", "known_error": "Against 31 measured amorphous metals it was 3% high on average, and its root-mean-square error in a change was 9%.", "g_per_cm3": 7.3}}